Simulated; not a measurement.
{"formula": "ZnAl2Se4", "space_group": "Fd-3m", "property": "Seebeck coefficient against doping and temperature", "of": {"carriers": "electrons"}, "method": {"name": "Boltzmann equation at a constant relaxation time, on r²SCAN's bands with spin–orbit coupling", "program": "The DFT code and BoltzTraP2 26.3.1", "known_error": "In our only tests with gaps over 1 eV in r²SCAN, on three oxides and TiCoSb, whose gaps reach 2.2 eV, it fell short of all 14 measured coefficients, typically by a third."}, "notes": ["BoltzTraP2 interpolated the bands from 113 k-points that symmetry leaves distinct, and misses further points near the edges by about 1 meV.", "Each mass is that of one parabolic band with as many electrons and the same conductivity or Seebeck coefficient.", "While one sign of carrier conducts, the coefficient depends on how the relaxation time changes with energy, and not on its length. The second set of values has scattering in proportion to the density of states, which in doped crystals missed measurements by more, nearly always falling short, and sometimes had the wrong sign.", "The highest power factor is sought among the dopings of 10¹⁷ to 10²¹ per cm³ that give the coefficient the carriers' own sign, and leave the Fermi level within 0.5 eV of the gap.", "Doping only moves the Fermi level in the static crystal's bands, which is crude at 10²¹ per cm³. Phonon drag and polarons are left out, and whether the crystal can be so doped or so heated isn't calculated.", "The remaining notes are on the crystal's structure and ground state.", "A real form can lie above another if it is made at high pressure or temperature. DFT can also misrank two forms, as r²SCAN puts rutile above anatase, and hcp Co above bcc.", "The gap in r²SCAN is typically 20 to 30% too narrow, by our tests."], "caution": "The crystal's structure or ground state is in some doubt; see the notes after the results.", "values": {"net_doping_per_cm3": [1e+18, 1e+19, 1e+20, 1e+21], "seebeck_coefficient_microvolt_per_K": {"300 K": [-443, -261, -118, -30], "600 K": [-568, -372, -189, -59], "900 K": [-626, -429, -238, -86]}, "seebeck_coefficient_with_scattering_by_density_of_states_microvolt_per_K": {"300 K": [-332, -156, -76, -16], "600 K": [-471, -281, -132, -32], "900 K": [-548, -353, -178, -49]}, "conductivity_over_relaxation_time_1e18_per_ohm_m_s": {"300 K": [0.066, 0.65, 6.9, 67], "600 K": [0.068, 0.68, 6.9, 67], "900 K": [0.068, 0.68, 6.9, 66]}, "fermi_level_above_the_conduction_band_bottom_eV": {"300 K": [-0.05, 0.01, 0.11, 0.41], "600 K": [-0.18, -0.06, 0.09, 0.41], "900 K": [-0.33, -0.15, 0.05, 0.4]}, "conductivity_mass_in_electron_masses": {"300 K": [0.43, 0.43, 0.41, 0.42], "600 K": [0.42, 0.42, 0.41, 0.42], "900 K": [0.41, 0.41, 0.41, 0.43]}, "seebeck_mass_in_electron_masses": {"300 K": [0.67, 0.75, 0.95, 0.99], "600 K": [0.89, 0.9, 0.94, 0.99], "900 K": [0.93, 0.94, 0.95, 1.0]}, "highest_power_factor_over_relaxation_time_1e10_W_per_m_K2_s": {"300 K": 9.6, "600 K": 27, "900 K": 51}, "doping_at_that_power_factor_per_cm3": {"300 K": 1e+20, "600 K": 2e+20, "900 K": 5e+20}, "seebeck_coefficient_at_that_power_factor_microvolt_per_K": {"300 K": -109, "600 K": -130, "900 K": -127}, "gap_of_these_bands_eV": 2.02}, "structure": {"origin_choice": 2, "cell": {"a": 10.592}, "sites": [["Zn", "8a", 0.125, 0.125, 0.125], ["Al", "16d", 0.5, 0.5, 0.5], ["Se", "32e", 0.259, 0.259, 0.259]], "relaxed_in": "r²SCAN", "starting_structure": "a calculated one from the Materials Project"}, "ground_state": {"method": "r²SCAN", "program": "dft", "energy_above_hull_meV_per_atom": 42, "magnetic_order": "none"}, "notes_on_the_results": {"notes": ["The bands have a gap of 2.02 eV, against a gap of 2.13 eV without spin–orbit coupling.", "Within 0.3 eV of their bottom, the conduction bands have minima at Γ (one valley), at Γ (one valley, 0.05 eV higher) and at Γ (one valley, shared by 2 bands, 0.07 eV higher).", "The remaining notes are on the crystal's structure and ground state.", "The crystal lies 42 meV per atom above another structure of this formula, a measured one (COD 1537366) in space group I-4."]}, "run_times": {"this_property": ["r²SCAN+SOC single point with band energies, 3 runs (14 atoms, 3×3×3 k-mesh): from 9 s (bands at 10 k-points) to 30 s (bands at 71 k-points) on 16 vCPUs (AMD EPYC), summing to 69 s.", "r²SCAN+SOC single point with band energies (14 atoms, 3×3×3 k-mesh, bands at 2 k-points): 15 s on 4 vCPUs (AMD EPYC).", "BoltzTraP2, band interpolation and Boltzmann transport (14 atoms, 16 bands, 113 irreducible k-points): 7 s on 4 vCPUs (AMD EPYC).", "BoltzTraP2, band interpolation and search for valleys (14 atoms, 16 bands, 113 irreducible k-points): 7 s on 4 vCPUs (AMD EPYC).", "Together these used 20 vCPU-minutes."]}}